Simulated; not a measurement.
{"formula": "TiPt3", "space_group": "Pm-3m", "property": "thermal expansion", "method": {"name": "the quasi-harmonic approximation to first order (Grüneisen's relation), by finite displacements in r²SCAN", "program": "The DFT code for the forces and stresses, with our own scripts for the phonons and their sums", "known_error": "In our test of r²SCAN on 24 metals, mostly elements, the mean coefficient near 300 K was typically 10% from the measured one, and nine in ten were within 27%."}, "notes": ["The phonons are frozen waves at 3 special wavevectors, in supercells of up to 16 atoms, with the crystal pulled and pushed by up to 0.8%.", "The modes and the stiffness are kept as at 0 K, so above 300 K a real crystal's coefficient usually rises further than these do.", "The full quasi-harmonic approximation, which lets the crystal soften as it swells, is no surer than the first order. Here the full approximation takes each frequency as a straight line in the strain. In our test on seven cubic crystals, a fifth to a third of its rise over the first-order value came from that simplification.", "In our test, a finer set of wavevectors typically moved the Grüneisen parameter of a group of modes by under 0.1, but by up to 0.4, and its mean frequency by up to 6%.", "The listed modes are at the volume of 0 K, and their Grüneisen parameters are for pressure from all sides. A single mode's is less sure than a group's, above all at a low frequency.", "Left out are defects, melting and other changes of phase, and any anharmonicity beyond the modes' shift with strain.", "A mean coefficient is over the directions, and at one temperature unless a range is named. The bulk moduli are Reuss's bound. Those at 0 and 300 K are the static lattice's at those temperatures' volumes, so they have only the softening that comes from swelling. The modes are grouped by frequency, and their Grüneisen parameters are weighted by heat capacity. Those, the thermal pressures and any compliances are at the volume of 0 K with zero-point motion, and the mean coefficient is the thermal pressure over three times the modulus there.", "Wavevectors q are in the reciprocal axes of the conventional cell.", "The values leave out spin–orbit coupling."], "structure": {"cell": {"a": 3.921}, "sites": [["Ti", "1a", 0, 0, 0], ["Pt", "3c", 0, 0.5, 0.5]], "relaxed_in": "r²SCAN", "starting_structure": "a measured one from the Crystallography Open Database"}, "values": {"mean_linear_expansion_at_300_K_1e-6_per_K": 9.3, "mean_linear_expansion_by_temperature_1e-6_per_K": {"100 K": 7.0, "200 K": 8.9, "300 K": 9.3, "400 K": 9.5, "500 K": 9.6, "700 K": 9.7, "1000 K": 9.7, "1300 K": 9.8}, "mean_linear_expansion_from_300_to_1000_K_1e-6_per_K": 9.6, "fully_quasi_harmonic_expansion_at_300_K_1e-6_per_K": 10.0, "mean_gruneisen_parameter_at_300_K": 2.69, "mean_frequency_by_third_of_the_modes_cm-1": {"lowest": 84, "middle": 137, "highest": 195}, "gruneisen_parameter_by_third_of_the_modes": {"lowest": 2.8, "middle": 2.4, "highest": 2.9}, "part_of_mean_expansion_by_third_of_the_modes_1e-6_per_K": {"lowest": 3.3, "middle": 2.7, "highest": 3.3}, "thermal_pressure_at_300_K_MPa_per_K": 7.1, "zero_point_swelling_percent_of_volume": 0.29, "volume_at_300_K_Å3_per_atom": 15.21, "density_at_300_K_g_per_cm3": 17.28, "static_bulk_modulus_GPa": 258, "bulk_modulus_at_0_K_GPa": 255, "bulk_modulus_at_300_K_GPa": 248, "heat_capacity_at_constant_pressure_at_300_K_J_per_K_mol_atoms": 24.7, "specific_heat_at_300_K_J_per_g_K": 0.156, "electrons_part_of_heat_capacity_J_per_K_mol_atoms": 0.3, "calculated_wavevectors": [{"at": "q = (1/4, 0, 0)", "percent_of_zone": 25.0, "modes_as_cm-1_and_gruneisen_parameter": [[56, 2.4], [56, 2.4], [87, 2.3], [104, 3.1], [104, 3.1], [106, 3.0], [164, 2.3], [165, 2.4], [165, 2.4], [172, 3.9], [172, 3.9], [232, 2.43]]}, {"at": "q = (1/2, 1/4, 0)", "percent_of_zone": 50.0, "modes_as_cm-1_and_gruneisen_parameter": [[75, 3.1], [92, 2.4], [95, 2.8], [101, 3.4], [115, 2.5], [136, 2.2], [150, 2.6], [155, 2.5], [170, 2.47], [198, 2.83], [199, 2.97], [238, 2.27]]}, {"at": "q = (1/2, 1/2, 1/4)", "percent_of_zone": 25.0, "modes_as_cm-1_and_gruneisen_parameter": [[65, 2.4], [76, 3.1], [76, 3.1], [114, 1.8], [129, 2.1], [131, 2.2], [131, 2.2], [147, 2.3], [189, 3.46], [191, 3.55], [191, 3.55], [196, 2.41]]}]}, "measured": ["Measured: volume 14.80 Å³/atom (diffraction)."], "ground_state": {"method": "r²SCAN", "program": "dft", "energy_above_hull_meV_per_atom": 0, "magnetic_order": "none"}, "notes_on_the_results": {"notes": ["The wavevectors were chosen by the learned potentials PET-OMAD and PET-MAD, which give 10.0 and 14.2 × 10⁻⁶/K for the mean coefficient, on structures that the potentials relaxed and DFT didn't. In our tests such a set typically missed a denser one's mean coefficient by 1%, and one time in ten by 4%.", "No mode at these wavevectors has a negative Grüneisen parameter.", "In DFT the crystal has no imaginary mode at the wavevectors that were calculated for these numbers, near the volume that zero-point motion gives it. The electrons are smeared by 0.25 eV, which can hide an instability that comes from states near the Fermi level. The crystal is stable throughout the zone in the learned potentials PET-OMAD, PET-MAD and PET-OMat, on structures that the potentials relaxed and DFT didn't.", "A separate calculation of its harmonic spectrum, by frozen waves, found no imaginary mode at its own wavevectors."]}, "run_times": {"this_property": ["The learned potential PET-OMAD, relaxation, and quasi-harmonic phonons in supercells (4-atom unit cell): 37 s on 4 vCPUs (Intel Xeon).", "The learned potential PET-MAD, relaxation, and quasi-harmonic phonons in supercells (4-atom unit cell): 55 s on 4 vCPUs (Intel Xeon).", "The learned potential PET-OMat, relaxation, and quasi-harmonic phonons in supercells (4-atom unit cell): 37 s on 4 vCPUs (Intel Xeon).", "r²SCAN single point, 6 runs (4 atoms, 2,916 k-points): 6 to 7 s each on 4 vCPUs (AMD EPYC), summing to 40 s.", "r²SCAN single point, 12 runs (16 atoms): from 13 s to 46 s (both of those: 120 k-points) on 16 vCPUs, summing to 3.9 min.", "Together these used 73 vCPU-minutes."]}}